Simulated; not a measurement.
{"formula": "SiTe2", "space_group": "P-3m1", "property": "phonon-limited electrical resistivity", "method": {"name": "An attempt at harmonic phonons and their coupling to the electrons by linear response in r²SCAN, without spin–orbit coupling, and then at the Boltzmann equation, whose result our own script scales to the converged plasma energy", "program": "dft", "known_error": "In our tests, several metals that have been made had an imaginary phonon in PBEsol, and of the 48 that didn't, three had one in r²SCAN."}, "notes": ["The DFT code relaxed the crystal again in r²SCAN, where its volume is 5.7% larger and its cell's proportions change by 4%. Linear response gave its harmonic phonons and their coupling to the electrons, on a mesh that stands for a supercell 27 Å wide. The electrons' smearing of 0.4 eV, with which the phonons were calculated, can hide a weak charge-density wave. For the sums over the Fermi surface, the phonons and their coupling were interpolated onto a much denser mesh.", "The second relaxation and the linear response have no dispersion forces.", "The remaining notes are on the crystal's structure and ground state.", "A real form can lie above another if it is made at high pressure or temperature. DFT can also misrank two forms, as r²SCAN puts rutile above anatase, and hcp Co above bcc."], "caution": "Some of these results are doubtful; see the notes after them.", "structure": {"cell": {"a": 3.788, "c": 6.74}, "sites": [["Si", "1a", 0, 0, 0], ["Te", "2d", "1/3", "2/3", 0.2386]], "relaxed_in": "r²SCAN+rVV10", "starting_structure": "a calculated one from the Materials Project"}, "values": {"resistivity_300K_microohm_cm": null}, "ground_state": {"method": "r²SCAN+rVV10", "program": "dft", "energy_above_hull_meV_per_atom": 121, "magnetic_order": "none"}, "notes_on_the_results": {"notes": ["No value is given. Its phonons are real at the calculated wavevectors but come out imaginary between them, as they do in a crystal that is nearly unstable, or on a mesh that is too coarse. There were 5 runs, in which the phonons' mesh, the k-points and the Fermi surface's mesh stood for supercells of the following widths. At 11, 34 and 91 Å, some phonons came out imaginary between the calculated wavevectors. At 15, 30 and 120 Å, the same happened. At 19, 38 and 114 Å, some phonons came out imaginary between the calculated wavevectors, and λ was 0.94. At 21, 42 and 99 Å, some phonons came out imaginary between the calculated wavevectors, and λ was 0.95. At 27, 27 and 106 Å, some phonons came out imaginary between the calculated wavevectors, and λ was 0.90. No larger mesh was tried, by our limits on a calculation's memory and time.", "The run's numbers follow all the same. They may be far off.", "By the Boltzmann equation, phonons give a perfect crystal 97.3 μΩ cm at 300 K, as the inverse of its mean conductivity. It is 67.1 in the plane of a and b, and 981 along c.", "Carriers, in r²SCAN: a plasma energy of 3.42 eV, 0.56 states per eV per atom at the Fermi level, and a root mean square speed of 0.48 × 10⁶ m/s. The plasma energy is a root mean square over directions. It is 4.11 in the plane of a and b, and 1.11 along c. The density of states is averaged over much less than 0.1 eV, and a mean over that range differs from it.", "Scattering: λ = 0.90, and λ_tr = 0.99 with each collision counted by how much it turns the current. Half of λ_tr comes from phonons under 10.3 meV. The lifetime, by Drude's formula, is 4.31 fs.", "In μΩ cm, the resistivity is 1207 λ_tr over the square of the plasma energy in eV, times 0.97 for how fully 300 K excites the phonons, and times 0.97 for the rest: the current favours the states that scatter least, and the bands change within kT of the Fermi level. With only the temperature and the phonons' excitation changed, as in Ziman's formula, it rises by 0.351% per K at 300 K, and falls to 19 μΩ cm at 77 K, where that formula errs high. Half of the resistivity at 77 K comes from phonons under 9.8 meV.", "The mean free path, weighted by the current, is 2.75 nm. That is so short that a real crystal's resistivity would begin to saturate, below this value. A square wire 8 nm wide along a, the best of three directions at right angles, would have 81.6 μΩ cm, if its walls scatter every electron diffusely. Wires in other directions may differ: in our two tests on cubic metals, they gave up to 7% more in NiAl, and about twice as much in ReO₃.", "By Drude's formula, the resistivity is scaled from the plasma energy on the Fermi surface's mesh to the converged one. The mean free path isn't scaled, and its change with the mesh isn't given. With an eighth of the points on the mesh for the Fermi surface, the resistivity comes out 19% lower, and changes by up to 19% along single directions, and the wire's differs by 10%. That is usually mostly the coarser mesh's own error, and no error bar. The full mesh's density of states is within 3% of the converged one. These numbers are from the run at 27, 27 and 106 Å. At q = (0.5, 0, 0.5) in the reciprocal axes of the cell that is given, where a distortion would double the primitive cell, the phonons are merely interpolated, so an instability there could be missed. The usual correction of the interpolated phonons, from the Fermi surface's mesh, couldn't be had, so they are interpolated plainly, which can put λ a fifth or more off.", "The Fermi level lies on a narrow peak, where the density of states is 34% above its mean over about 0.2 eV either way. The smeared phonons don't feel that peak, and scattering would wash it out, so λ may be too high.", "The remaining notes are on the crystal's structure and ground state.", "The crystal lies 121 meV per atom above another structure of this formula, one built by analogy with a form of SiS₂, in space group P2_1/c, whose strongest bonds, judged by their lengths, form a three-dimensional network."]}, "run_times": {"this_property": ["r²SCAN single point (3 atoms, 144 k-points): 3 s on 4 vCPUs (Intel Xeon).", "r²SCAN relaxation (3 atoms, 576 k-points, 7 steps): 18 s on 4 vCPUs (Intel Xeon).", "r²SCAN relaxation (3 atoms, 3,000 k-points, 4 steps): 9 s on 16 vCPUs (AMD EPYC).", "r²SCAN DFPT electron–phonon coupling with its ground state, Boltzmann resistivity and Eliashberg equations, stopped early after an imaginary phonon, 2 runs (3 atoms): 9.4 min (486 k-points, 18-point q-mesh) and 15 min (288 k-points, 36-point q-mesh) on 16 vCPUs (AMD EPYC).", "r²SCAN DFPT electron–phonon coupling with its ground state, Boltzmann resistivity and Eliashberg equations, 3 runs (3 atoms): from 37 min (600 k-points, 75-point q-mesh, 16,200-point fine k- and q-mesh) to 3.3 h (196 k-points, 196-point q-mesh, 12,544-point fine k- and q-mesh) on 60 vCPUs (Intel Xeon), summing to 5.5 h.", "Together these used 339 vCPU-hours."]}}